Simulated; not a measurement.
{"formula": "PbSO4", "space_group": "Pnma", "property": "relaxed structure and formation energy", "method": {"name": "r²SCAN", "program": "dft", "known_error": "On layered and molecular crystals in our tests, it missed measured formation enthalpies by 0.09 eV per atom on average, and without dispersion forces made volumes 4% too large. Its competing phases and elements may have used any of our builds. Put on one zero, their energies agreed within 0.13 meV per atom in nine of ten, but about one magnetic run in fifty ended in another state."}, "notes": ["The values with spin–orbit coupling rest on a further run, with no atom moved. All the others leave it out. In our tests on four compounds of Pb, formation energies lay 0.12 eV per atom below measured enthalpies on average without the coupling, and 0.03 below with it.", "The hull is built from a list of measured and predicted phases of these elements, in the same method. Most of those were relaxed by a learned potential and then loosely by DFT, which in a few left the potential's cell as it was.", "Without spin–orbit coupling, which lowers free atoms of Tl, Pb, Bi and Po, the cohesive energy is too high.", "A label such as O1 counts that element's sites, in the structure's order.", "The formation energy is relative to fcc Pb, orthorhombic S₈ and O₂ molecules.", "The gap in r²SCAN is typically 20 to 30% too narrow, by our tests.", "With spin–orbit coupling a gap in r²SCAN is usually too narrow, so it needn't be nearer the real one than the gap without."], "caution": "Some of these results are doubtful; see the notes after them.", "values": {"formation_energy_eV_per_atom": -1.554, "energy_above_hull_meV_per_atom": 33, "cohesive_energy_eV_per_atom": 4.41, "band_gap_eV": 4.93, "gap_is_direct": true, "least_direct_gap_eV": 4.93, "density_g_per_cm3": 5.75, "volume_Å3_per_atom": 14.61, "magnetic_order": "none", "formation_energy_with_spin_orbit_eV_per_atom": -1.491, "band_gap_with_spin_orbit_eV": 4.34, "least_direct_gap_with_spin_orbit_eV": 4.34, "dimensions_of_bonding": 2, "is_polar": false, "nearest_neighbours_Å": {"S–O": 1.46, "Pb–O": 2.43}, "neighbours": {"Pb": "9 O at 2.43 to 2.99 Å", "S": "4 O (1 at 1.46, 1 at 1.48 and 2 at 1.50 Å)", "O1": "1 S at 1.46 Å and 1 Pb at 2.43 Å (S–O–Pb 148°)", "O2": "1 S at 1.48 Å and 2 Pb at 2.75 Å", "O3": "1 S at 1.50 Å and 3 Pb (1 at 2.54, 1 at 2.86 and 1 at 2.99 Å)"}, "lowest_mixture_of_other_formulas": [{"formula": "PbS2O7", "space_group": "P-1", "share_of_atoms": 0.556, "formation_energy_eV_per_atom": -1.435, "structure_is_from": "our own calculations"}, {"formula": "Pb2O(SO4)", "space_group": "C2/m", "share_of_atoms": 0.444, "formation_energy_eV_per_atom": -1.526, "structure_is_from": "the Materials Project"}], "energy_above_that_mixture_meV_per_atom": -79}, "measured": ["Measured: cohesive energy 2390.4 kJ/mol (298.15 K, atomisation enthalpy at 298 K).", "Measured: cohesive energy 2390.4 kJ/mol (standard enthalpy of atomisation at 298 K).", "Measured: density 6.2 g/cm³ (anglesite).", "Measured: density 6.29 g/cm³ (anglesite).", "Measured: formation enthalpy -219.5 kcal/mol (single crystal, 298 K).", "Measured: formation enthalpy -919.9 kJ/mol (at 298 K).", "Measured: formation enthalpy -919.94 kJ/mol (anglesite, 298 K)."], "structure": {"cell": {"a": 14.189, "b": 5.238, "c": 4.716}, "sites": [["Pb", "4c", 0.1005, 0.25, 0.2044], ["S", "4c", 0.3651, 0.25, 0.1637], ["O", "4c", 0.27, 0.25, 0.2838], ["O", "4c", 0.3646, 0.25, 0.8505], ["O", "8d", 0.0817, 0.5188, 0.76]], "relaxed_in": "r²SCAN", "before_relaxation": {"source": "a calculated one from the Materials Project", "space_group": "Pnma", "cell": {"a": 12.891, "b": 5.342, "c": 5.567}, "sites": [["Pb", "4c", 0.1269, 0.25, 0.0949], ["S", "4c", 0.3792, 0.25, 0.2281], ["O", "4c", 0.2964, 0.25, 0.4171], ["O", "4c", 0.3316, 0.25, 0.987], ["O", "8d", 0.0528, 0.5233, 0.7636]]}}, "notes_on_the_results": {"notes": ["DFT reaches this structure both by itself and after a learned potential has taken the relaxation's first steps. No distortion of lower symmetry was looked for, except any that an order of spins or orbitals brings, so the crystal may be unstable against one.", "The crystal's relaxation moved far from the starting structure.", "Through its 9 O, Pb shares edges with 6 Pb and 3 S, and corners with 2 Pb and 3 S. Through its 4 O, S shares edges with 3 Pb, and corners with 3 Pb.", "The strongest bonds, judged by their lengths, form layers, and the shortest contact between those is Pb–O at 2.86 Å. The longer bonds between the layers would make it count as three-dimensional if all were about 0.1 Å shorter, so calling it layered says little about how firmly the layers hold.", "The crystal lies 33 meV per atom above another structure of this formula, a measured one (COD 9015524) in space group Pnma too but with its atoms arranged differently. That structure has a formation energy of −1.587 eV per atom and 13.3 Å³ per atom, and is listed with 24 atoms in its primitive cell. On its own mesh of k-points, that structure's gap is 4.7 eV in r²SCAN.", "No moments survive from a start with parallel spins.", "The band gap is direct, at a point near k = (0, 0, 0.44). Here k is in the reciprocal axes of the conventional cell."]}, "run_times": {"relaxation_and_ground_state": ["The learned potential PET-MAD, first guess at the structure, which DFT may not use (24 atoms): 18 s on 4 vCPUs (AMD EPYC).", "r²SCAN single point, 3 runs (24 atoms): from 9 s (18 k-points) to 30 s (32 k-points, spin-polarised) on 4 vCPUs (AMD EPYC), summing to 65 s.", "r²SCAN relaxation, 2 runs (24 atoms): 16 s (120 k-points, 2 steps) and 24 s (32 k-points, 8 steps) on 16 vCPUs (AMD EPYC).", "r²SCAN relaxation, 2 runs (24 atoms, 18 k-points): 13 s (2 steps) and 30 s (11 steps) on 4 vCPUs (AMD EPYC).", "r²SCAN single point with band energies (24 atoms, 32 k-points, bands at 42 k-points): 10 s on 16 vCPUs (AMD EPYC).", "r²SCAN single point with band energies, 2 runs (24 atoms, 32 k-points): 16 s (bands at 7 k-points) and 19 s (bands at 8 k-points) on 4 vCPUs (AMD EPYC).", "r²SCAN+SOC single point with band energies, 2 runs (24 atoms, 18 k-points): 20 s (with a search for the band edges over many further k-points) and 23 s (bands at 12 k-points) on 16 vCPUs (AMD EPYC).", "Together these used 36 vCPU-minutes."]}}